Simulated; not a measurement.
{"formula": "Ag2BeSiS4", "space_group": "I-4", "property": "dielectric response", "method": {"name": "r²SCAN perturbation theory, at 0 K", "program": "dft", "known_error": "In our tests against measurements, in r²SCAN, electronic permittivities over 5, in transition metals' compounds, were typically 16% too high (12 crystals), and static ones under 20 in those compounds were 13% off (10, mostly measured at room temperature)."}, "notes": ["The indices and the reflectance, at normal incidence, hold well below the gap and above the vibrations, and the polarisability is by Clausius and Mossotti's relation. A single permittivity is a mean over directions, and the single index and the reflectance follow from the mean electronic permittivity. The principal indices are listed lowest first, and the birefringence is their spread.", "Tensors have x along a and y in the plane of a and b, and a Born tensor is that of the atom at its site's listed position, with a row for each direction of the field. An element's sites are numbered in the structure's order.", "The listed frequencies are harmonic, at Γ and transverse, with each degenerate set given once. Stability away from Γ wasn't calculated.", "The static permittivity is for a cell that keeps its shape, so it leaves out any part from a piezoelectric strain.", "The remaining notes are on the crystal's structure and ground state.", "r²SCAN puts Cu's and Ag's filled d levels too high, so such a compound's gap is typically 0.6 to 1.1 eV too narrow, and can close."], "values": {"static_permittivity": 8.41, "electronic_permittivity": 5.86, "ionic_permittivity": 2.55, "refractive_index": 2.42, "principal_refractive_indices": [2.352, 2.454, 2.454], "birefringence": 0.101, "reflectance_below_the_gap": 0.172, "electronic_polarisability_Å3_per_formula_unit": 22.6, "static_permittivity_tensor": [[8.56, 0, 0], [0, 8.56, 0], [0, 0, 8.12]], "electronic_permittivity_tensor": [[6.02, 0, 0], [0, 6.02, 0], [0, 0, 5.53]], "born_charges_e": [{"site": "Ag1", "mean": 1.0, "tensor": [[1.05, -0.05, 0], [0.05, 1.05, 0], [0, 0, 0.9]]}, {"site": "Ag2", "mean": 1.06, "tensor": [[1.2, 0.08, 0], [-0.08, 1.2, 0], [0, 0, 0.79]]}, {"site": "Be", "mean": 1.95, "tensor": [[1.94, -0.24, 0], [0.24, 1.94, 0], [0, 0, 1.98]]}, {"site": "Si", "mean": 3.04, "tensor": [[3.06, -0.18, 0], [0.18, 3.06, 0], [0, 0, 3.01]]}, {"site": "S", "mean": -1.77, "tensor": [[-1.59, 0.26, 0.15], [0.07, -2.03, -0.74], [0.07, -0.66, -1.67]]}], "infrared_active_frequencies_cm-1": [39, 57, 86, 127, 218, 251, 265, 289, 474, 488, 496, 522], "permittivity_that_each_adds": [0.07, 0.01, 0.11, 0.49, 0.06, 0.26, 0.1, 0.0, 0.44, 0.47, 0.04, 0.5], "other_optical_frequencies_cm-1": [250, 288, 400], "highest_polar_longitudinal_frequency_cm-1": 569}, "structure": {"cell": {"a": 5.63, "c": 9.645}, "sites": [["Ag", "2a", 0, 0, 0], ["Ag", "2c", 0, 0.5, 0.25], ["Be", "2b", 0, 0, 0.5], ["Si", "2d", 0, 0.5, 0.75], ["S", "8g", 0.1858, 0.25, 0.6232]], "relaxed_in": "r²SCAN", "starting_structure": "a calculated one from the Alexandria database"}, "ground_state": {"method": "r²SCAN", "program": "dft", "energy_above_hull_meV_per_atom": 0, "magnetic_order": "none"}, "notes_on_the_results": {"notes": ["Of the 2.55 that the ions add to the mean permittivity, 0.50 comes from the vibration at 522 cm⁻¹ (kinetic energy 57% Be, 27% Si and 16% S), 0.49 from that at 127 cm⁻¹ (42% Ag, 40% S and 14% Si) and 0.47 from that at 488 cm⁻¹ (40% S, 34% Si and 26% Be). The lowest vibration that adds 0.1 or more is at 86 cm⁻¹ (41% Ag, 38% S and 15% Si), and adds 0.11. The polar vibrations' mean frequency, weighted by what each adds and taken over inverse squares, is 207 cm⁻¹. That leaves out those under 86 cm⁻¹, which together add only 0.08.", "The lowest optical vibration's kinetic energy is 84% Ag and 15% S, and the highest one's 57% Be, 27% Si and 16% S."]}, "run_times": {"this_property": ["r²SCAN DFPT Γ-point phonons, permittivity and Born charges with their ground state (8 atoms, 5×5×5 k-mesh, 6×6×6 k-mesh for the field's response in a reduced basis): 98 s on 16 vCPUs (AMD EPYC)."]}}